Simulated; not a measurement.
{"property": "XPS core-level shifts at a defect", "host": "4H-SiC", "formula": "SiC", "space_group": "P6_3mc", "defect": "Mo on a site of Si", "symbol": "Mo_Si(+2)", "charge": 2, "series": ["Core-level shifts of Mo in 4H-SiC", "Core-level shifts of the host's atoms around a guest on a site of Si in 4H-SiC"], "method": "Every value is calculated by DFT, and not measured, in the plane-wave PAW program VASP 6.6.1. The cell has 160 sites, on a lattice from r²SCAN in our DFT code, with one mean-value k-point, a cutoff of 410 eV and the PAW files C, Mo_sv and Si_GW. The start is the lowest state of this charge in an earlier search of many sites, shapes and spins, in r²SCAN and HSE06. Its relaxation is in the meta-GGA r²SCAN, as a closed shell. That state's bonds, charges and core levels are used to choose at most three atoms, within 5.5 Å of the defect. On that structure, r²SCAN, the screened hybrid HSE06 and the GGA PBEsol give each one's binding energy as the difference of two total energies (ΔSCF), without and with a whole core hole. Its electron leaves the cell, the valence electrons relax, and the atoms and the other core electrons are held. The hole has no spin, and there is no spin–orbit coupling. Such an energy holds a constant of the PAW file, so only its shift is given, from a reference in the same supercell. Our own code aligns each cell with the perfect one by its far atoms' core levels, and takes out the potential of a charged defect's images, as Kumagai and Oba's point charges (Phys. Rev. B 89, 195205) in the crystal's calculated static permittivity. Bader charges are from critic2, with the smooth valence density summed in the whole density's basins, so they can differ from all-electron ones. The warm-ups start from neutral atoms' density, which in a charged cell draws a harmless warning from VASP's mixer (BRMIX).", "definitions": "A positive shift is to a higher binding energy. It's that between two peaks of one sample, with one Fermi level, in the limit of few defects. A defect that moves the Fermi level also moves all the peaks together, which isn't counted. A charged defect's own potential is counted, with no screening by free carriers or by a nearby defect of the other sign. The initial-state part is from the Kohn–Sham core level in the ground state, and the screening part is the rest, which is negative where the electrons screen the hole better than at the reference. The final state is the one that an SCF with a closed shell reached, and there are no satellites, widths or intensities. Few atoms lie beside a dilute defect, so a shift doesn't show that its peak could be seen. A small v is a vacancy.", "lab_check": "This method missed its lab check, whose mark was a mean miss of 25%. On 36 shifts of a host's atom with one or two known bonds changed, r²SCAN's mean miss was 0.63 eV, or 56% of the measured shifts' mean size (59% in HSE06 and 52% in PBEsol). Of the 34 that were measured at 0.3 eV or more, it gave 33 the right sign and 1 almost no shift, but it gave the smaller shift of Si–H in silicon the wrong sign. All are lines of O, C, Si, Ge or As, so no metal's line was checked, and none was measured at a lone defect in a bulk crystal. They are of the same bond at a surface, at an interface or in a film, where its strain, screening and charge differ. Our shift was too large in 13 of the 14 where our defect was charged (mostly O–H), and too small in 15 of the 22 where it was neutral. On 6 shifts between two forms of a guest, mostly in heavily doped or implanted samples, r²SCAN's mean miss was 2.55 eV (89%), with every sign right. Most of that miss is from two shifts in SiO₂ between forms of opposite charge, which it made about 2.5 times too large.", "known_error": "In our tests in r²SCAN, a cell about twice as large moved 35 shifts at 16 charged defects by a mean 0.02 eV (1.5% of their mean size) and at most 0.08, and 12 shifts at 6 neutral ones by a mean 0.04 eV (6%) and at most 0.15, at a deep defect in silicon. A cutoff of 600 eV with harder PAW files for the light elements moved 20 shifts by a mean 0.01 eV (0.7%). Like atoms' core levels in the perfect cells differ by up to 0.04 eV, and mostly by under 0.01, so a shift of under 0.1 eV means little. Searching 47 defects again, with three times the random moves, found a state that was over 0.1 eV lower at 5 of their 154 stable charges (3%), all in oxides.", "notes": ["In our test on one pair of gas molecules, the frozen core of this PAW file for Mo made the Mo 3d shift 7% larger than all-electron ΔSCF's in PySCF.", "In our tests on a few gas molecules, the frozen core of this PAW file for Si made Si 2p shifts about 10% larger than all-electron ΔSCF's in PySCF with bonds to F or Cl, and about 20% with bonds to O."], "lines": [{"line": "Mo 3d", "atom": "Mo1", "which": "the defect's own Mo", "neighbours_in_r²SCAN": "4 C at 1.94 to 1.96 Å", "Bader_charge_in_r²SCAN_e": 1.67, "against": "the line of Mo_i(0) in the same crystal", "note": "With the hole the lowest empty level lies only 0.15 eV in r²SCAN and 0.12 eV in PBEsol above the highest filled one, at this k-point, and the far atoms feel only part of the charge that they do of a hole in the perfect crystal (60% in PBEsol). So some charge may have fallen towards that hole, or another final state may lie close by, and this shift is less sure.", "shift_eV": {"r²SCAN": 4.42, "HSE06": 5.0, "PBEsol": 3.86}, "agreement_between_methods": "The three methods agree on the sign. They span 1.14 eV, or 26% of their mean size.", "parts_in_r²SCAN_eV": {"initial_state": 4.79, "screening": -0.37}, "alignment_and_images_included_in_r²SCAN_eV": 0.56, "reference_sites_in_r²SCAN": [{"neighbours": "6 Si at 2.20 to 2.48 Å and 6 C at 2.21 to 2.32 Å", "Bader_charge_e": 0.03}]}, {"line": "C 1s", "atom": "C2", "which": "the C whose bonds the defect changes most, or one of several such, which is on or near a site of its own, 1.9 Å from the nearest part of the defect", "neighbours_in_r²SCAN": "3 Si at 1.93 to 1.94 Å and 1 Mo at 1.94 Å", "Bader_charge_in_r²SCAN_e": -2.17, "against": "the line of C on the same kind of site in the perfect crystal", "shift_eV": {"r²SCAN": 1.28, "HSE06": 1.36, "PBEsol": 1.22}, "shift_from_the_mean_line_of_all_its_sites_eV": {"r²SCAN": 1.25, "HSE06": 1.34, "PBEsol": 1.2}, "agreement_between_methods": "The three methods agree on the sign. They span 0.14 eV, or 11% of their mean size.", "parts_in_r²SCAN_eV": {"initial_state": 1.68, "screening": -0.4}, "alignment_and_images_included_in_r²SCAN_eV": 0.7, "reference_sites_in_r²SCAN": [{"is_this_atom's": true, "share": 0.5, "neighbours": "4 Si at 1.88 to 1.90 Å", "Bader_charge_e": -2.73, "shift_from_the_mean_eV": -0.03}, {"share": 0.5, "neighbours": "4 Si at 1.89 Å", "Bader_charge_e": -2.73, "shift_from_the_mean_eV": 0.03}]}, {"line": "Si 2p", "atom": "Si15", "which": "of the Si at and around the defect, the one with the largest initial-state shift, which is on or near a site of its own, 3.1 Å from the nearest part of the defect", "neighbours_in_r²SCAN": "4 C at 1.87 to 1.94 Å", "Bader_charge_in_r²SCAN_e": 2.73, "against": "the line of Si on the same kind of site in the perfect crystal", "shift_eV": {"r²SCAN": 0.92, "HSE06": 0.96, "PBEsol": 0.89}, "shift_from_the_mean_line_of_all_its_sites_eV": {"r²SCAN": 0.91, "HSE06": 0.94, "PBEsol": 0.87}, "agreement_between_methods": "The three methods agree on the sign. They span 0.07 eV, or 8% of their mean size.", "parts_in_r²SCAN_eV": {"initial_state": 0.98, "screening": -0.06}, "alignment_and_images_included_in_r²SCAN_eV": 0.68, "reference_sites_in_r²SCAN": [{"is_this_atom's": true, "share": 0.5, "neighbours": "4 C at 1.88 to 1.89 Å", "Bader_charge_e": 2.74, "shift_from_the_mean_eV": -0.02}, {"share": 0.5, "neighbours": "4 C at 1.89 to 1.90 Å", "Bader_charge_e": 2.73, "shift_from_the_mean_eV": 0.02}]}], "structure_in_r²SCAN": {"shape": "One Mo lies on a 4-fold site of Si, with 4 C at 1.94 to 1.96 Å. The site of Si that holds Mo is of kind 2 of 2, which has 4 C at 1.89 to 1.90 Å in the perfect crystal.", "largest_force_eV_per_Å": 0.01, "nearest_and_most_shifted_atoms": {"columns": "atom, x, y and z (Å from the defect's middle), Bader charge (e), and initial-state shift (eV; C 1s, Mo 3d and Si 2p) from its own site in the perfect crystal, or for one of the defect's own atoms from its reference", "rows": ["Mo1 0.000 0.000 0.000 +1.67 +4.79", "C2 0.001 0.001 1.941 -2.17 +1.68", "C3 0.004 -1.846 -0.653 -2.21 +1.53", "C4 1.598 0.924 -0.654 -2.21 +1.51", "C5 -1.594 0.930 -0.654 -2.21 +1.53", "Si6 1.585 -2.699 0.015 +2.72 +0.93", "Si7 -3.131 -0.018 0.014 +2.72 +0.95", "Si8 -1.582 -2.702 0.015 +2.72 +0.95", "Si9 -1.546 2.725 0.014 +2.72 +0.93", "Si10 3.134 -0.018 0.014 +2.72 +0.94", "Si11 1.550 2.724 0.014 +2.72 +0.94", "Si12 0.002 -1.837 2.543 +2.73 +0.98", "Si13 -1.591 0.921 2.542 +2.73 +0.98", "Si14 0.001 -1.784 -2.584 +2.73 +0.95", "Si15 1.596 0.923 2.542 +2.73 +0.98", "Si16 1.548 0.895 -2.583 +2.73 +0.94"]}, "references": {"Mo_i(0)": "One Mo lies between the sites, with 6 Si at 2.20 to 2.48 Å and 6 C at 2.21 to 2.32 Å."}, "primitive_cell_Å": ["3.0779 0.0000 0.0000", "-1.5390 2.6655 0.0000", "0.0000 0.0000 10.0772"], "supercell_matrix": [[0, 4, 0], [2, -1, -1], [-5, -2, 0]], "nearest_image_Å": 12.3}, "run_times": ["r²SCAN relaxation in VASP, with core levels and a triplet's single point, 2 runs (160 to 161 atoms): 393 to 585 s each on 16 vCPUs (AMD EPYC).", "r²SCAN relaxation of the perfect cell in VASP, with core levels and Bader charges (160 atoms): 369 s on 16 vCPUs (AMD EPYC).", "r²SCAN single point in VASP, and its Bader charges in critic2, 3 runs (160 to 161 atoms): 228 to 291 s each on 16 vCPUs (AMD EPYC).", "r²SCAN single points without a core hole and with each, in VASP, from a semilocal warm-up, 4 runs (160 to 161 atoms): 379 to 1,866 s each on 16 vCPUs (AMD EPYC).", "HSE06 single point without a core hole, in VASP, from a semilocal warm-up, 3 runs (160 to 161 atoms): 491 to 659 s each on 16 vCPUs (AMD EPYC, Intel Xeon).", "HSE06 single point with a core hole, in VASP, from a semilocal warm-up, 8 runs (160 to 161 atoms): 397 to 983 s each on 16 vCPUs (AMD EPYC).", "PBEsol single points without a core hole and with each, in VASP, from a semilocal warm-up, 4 runs (160 to 161 atoms): 191 to 669 s each on 16 vCPUs (AMD EPYC, Intel Xeon).", "PBEsol single point without a core hole, in VASP, from a semilocal warm-up (160 atoms): 72 s on 16 vCPUs (AMD EPYC)."]}